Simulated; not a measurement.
{"formula": "Na2BaThTe4", "space_group": "P2/m", "property": "refractive index and optical absorption", "method": {"name": "r²SCAN+rVV10 by independent particles, moved to HSE06's gap, without excitons, local fields, phonons or spin–orbit coupling", "program": "dft", "known_error": "In our tests on 54 crystals with direct gaps over 1.2 eV, it missed the refractive index measured below the gap by 3% on average, while Abbe numbers were about a quarter too high, and absorption near the edge was often only half the measured."}, "notes": ["If p, d or f levels of Te form a band edge, spin–orbit coupling mixes them, which can brighten a weak or forbidden transition, though not one that parity forbids.", "The onsets share the error of HSE06's gap. In our tests on 150 semiconductors to which it gave 1 to 4 eV, HSE06 missed the measured gap by 0.3 eV on average, and was up to about 1 eV too narrow in ionic ones.", "The remaining notes are on the crystal's structure and ground state.", "The gap in r²SCAN+rVV10 is typically 20 to 30% too narrow, by our tests.", "With spin–orbit coupling a gap in r²SCAN+rVV10 is usually too narrow, so it needn't be nearer the real one than the gap without."], "caution": "Some of these results are doubtful; see the notes after them.", "values": {"refractive_index_at_long_wavelengths": 2.54, "electronic_permittivity": 6.46, "refractive_index_at_589_nm": 2.88, "refractive_index_at_589_nm_by_polarisation": {"at 45° from a": 2.73, "along b": 2.94, "at 25° from c": 2.96}, "birefringence_at_long_wavelengths": 0.142, "birefringence_at_589_nm": 0.227, "abbe_number": null, "onset_of_direct_absorption_at_1_per_μm_eV": 2.63, "onset_above_band_gap_eV": 0.78, "onset_of_direct_absorption_at_10_per_μm_eV": 2.77, "direct_absorption_at_589_nm_per_μm": 0.19, "efficiency_of_an_ideal_solar_cell_0.5_μm_thick_by_direct_absorption_percent": 10.3}, "structure": {"cell": {"a": 7.843, "b": 4.672, "c": 8.265, "beta": 109.82}, "sites": [["Na", "1a", 0, 0, 0], ["Na", "1f", 0, 0.5, 0.5], ["Ba", "1e", 0.5, 0.5, 0], ["Th", "1g", 0.5, 0, 0.5], ["Te", "2m", 0.2495, 0, 0.7218], ["Te", "2n", 0.256, 0.5, 0.2728]], "relaxed_in": "r²SCAN+rVV10", "starting_structure": "a calculated one from the Alexandria database"}, "ground_state": {"method": "r²SCAN+rVV10", "program": "dft", "energy_above_hull_meV_per_atom": 45, "magnetic_order": "none"}, "notes_on_the_results": {"notes": ["Every transition is moved up by 0.25 eV, which makes the least direct gap 1.88 eV, as in HSE06. The band gap in HSE06 is 1.85 eV, and without phonons nothing is absorbed between the two.", "The transition across r²SCAN+rVV10's least direct gap, at Γ, is weak: its Kane energy 2|p|²/m is 0.05 eV, as a mean over polarisations. The first transition at that point whose mean Kane energy is 1 eV or more lies 0.92 eV higher.", "Direct absorption that is under 1 per μm, but can still matter in a thick piece, begins at the least direct gap of 1.88 eV.", "The polarisations' onsets lie close together: their spread, from where one reaches 1 per μm to where all do, is 0.05 eV.", "Up to 9 eV, the mean ε₂, smoothed by 0.1 eV, has peaks of 8.6 at 3.1 eV and 8.7 at 5.9 eV.", "Light of 589 nm lies above the direct gap, so the index there is the real part of a complex one, which we haven't tested and which can change fast with the wavelength. The mean index rises by 0.4447 from 656 to 486 nm, for an Abbe number of 4.2, which doesn't count, since the crystal absorbs at or near those wavelengths.", "Sunlight (AM1.5G) offers 18.2 mA/cm² above the band gap of 1.85 eV, of which a film 500 nm thick on a mirror, with no reflection at its front, absorbs 7.3. With only the radiative loss of a perfect absorber with that gap, a film's efficiency would be 10.3%.", "Spin–orbit coupling, which is left out, narrows the least direct gap by 0.24 eV, and may move the onsets by as much. The absorption at 589 nm could then be much stronger."]}, "run_times": {"this_property": ["HSE06 single point with band energies (8 atoms, 45 k-points, bands at 8 k-points): 25 s on 16 vCPUs (Intel Xeon).", "r²SCAN+rVV10 single point with independent-particle optics (8 atoms, 54 k-points, 118 bands, k·p interpolation between the k-points): 1.7 min on 4 vCPUs (Intel Xeon).", "r²SCAN+rVV10 single point with independent-particle optics (8 atoms, 54 k-points, 1 k-point for the optics, 34 empty bands): 42 s on 4 vCPUs (Intel Xeon).", "Together these used 16 vCPU-minutes."]}}